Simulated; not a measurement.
{"formula": "CoV3Sb2(PO4)6", "space_group": "P1", "property": "refractive index and optical absorption", "method": {"name": "r²SCAN+U by independent particles, moved to HSE06's gap, without excitons, local fields, phonons or spin–orbit coupling", "program": "dft", "known_error": "We have no test on magnets, and in our tests on 54 other crystals with direct gaps over 1.2 eV, it missed the refractive index measured below the gap by 3% on average."}, "notes": ["HSE06 can hold up moments and open a false gap in a compound that is really a metal, as many with one d electron or a mixed valence are.", "The onsets share the error of HSE06's gap. In our tests on 44 magnetic insulators of 3d metals, HSE06 missed the measured gap, mostly an edge of absorption, by 0.7 eV on average, and was usually too wide.", "Coordinates of k are in the reciprocal axes of the conventional cell.", "The remaining notes are on the crystal's structure and ground state.", "In our tests on oxides, the gap in r²SCAN with a U missed measured ones by 0.5 eV on average, and was about as often too wide as too narrow.", "r²SCAN+U can choose the wrong magnetic order, or give one to a crystal that really has none.", "With a U, an order of the d orbitals can distort a crystal far more than it really does."], "caution": "Some of these results are doubtful; see the notes after them.", "values": {"refractive_index_at_long_wavelengths": 1.92, "electronic_permittivity": 3.68, "refractive_index_at_589_nm": 1.7, "refractive_index_at_589_nm_by_polarisation": {"at 50° from c": 1.61, "at 53° from b": 1.7, "at 21° from a": 1.78}, "birefringence_at_long_wavelengths": 0.099, "birefringence_at_589_nm": 0.17, "abbe_number": null, "onset_of_direct_absorption_at_1_per_μm_eV": 1.51, "onset_above_band_gap_eV": 0.02, "onset_of_direct_absorption_at_10_per_μm_eV": 1.6, "direct_absorption_at_589_nm_per_μm": 0, "efficiency_of_an_ideal_solar_cell_0.5_μm_thick_by_direct_absorption_percent": 15.6}, "structure": {"cell": {"a": 8.49, "b": 8.493, "c": 8.953, "alpha": 61.99, "beta": 61.84, "gamma": 60.06}, "sites": [["Co", "1a", 0, 0, 0], ["V", "1a", 0.3096, 0.3046, 0.0791], ["V", "1a", 0.5055, 0.5046, 0.4824], ["V", "1a", 0.8127, 0.8044, 0.5734], ["Sb", "1a", 0.1371, 0.1369, 0.5861], ["Sb", "1a", 0.637, 0.6358, 0.0852], ["P", "1a", 0.1223, 0.409, 0.7665], ["P", "1a", 0.2047, 0.9075, 0.2637], ["P", "1a", 0.4155, 0.7017, 0.7622], ["P", "1a", 0.6266, 0.2044, 0.2575], ["P", "1a", 0.7017, 0.1178, 0.7648], ["P", "1a", 0.9102, 0.622, 0.2609], ["O", "1a", 0.0581, 0.842, 0.4349], ["O", "1a", 0.0974, 0.4548, 0.2369], ["O", "1a", 0.1389, 0.2138, 0.7689], ["O", "1a", 0.1549, 0.3767, 0.9313], ["O", "1a", 0.2021, 0.0919, 0.2525], ["O", "1a", 0.2079, 0.8989, 0.0971], ["O", "1a", 0.2187, 0.8755, 0.7654], ["O", "1a", 0.2836, 0.4592, 0.5928], ["O", "1a", 0.3919, 0.5364, 0.9261], ["O", "1a", 0.4115, 0.7478, 0.2831], ["O", "1a", 0.4557, 0.2042, 0.2417], ["O", "1a", 0.4645, 0.6604, 0.5893], ["O", "1a", 0.5378, 0.142, 0.9322], ["O", "1a", 0.5549, 0.4099, 0.2825], ["O", "1a", 0.565, 0.7656, 0.7379], ["O", "1a", 0.6599, 0.2814, 0.5941], ["O", "1a", 0.6697, 0.053, 0.4241], ["O", "1a", 0.752, 0.5531, 0.2812], ["O", "1a", 0.7636, 0.9282, 0.7423], ["O", "1a", 0.7949, 0.2141, 0.089], ["O", "1a", 0.856, 0.6509, 0.4357], ["O", "1a", 0.8775, 0.1344, 0.768], ["O", "1a", 0.8954, 0.7982, 0.1002], ["O", "1a", 0.9312, 0.559, 0.7503]], "relaxed_in": "r²SCAN+U (U = 2.3 eV on Co and 1 eV on V)", "starting_structure": "a calculated one from the Materials Project"}, "ground_state": {"method": "r²SCAN+U", "program": "dft", "energy_above_hull_meV_per_atom": 62, "magnetic_order": "ferromagnetic", "kind_of_order_is_decided_in_this_method": false}, "notes_on_the_results": {"notes": ["Every transition is moved up by 1.20 eV, which makes the least direct gap 1.51 eV, as in HSE06. The band gap in HSE06 is 1.49 eV, and without phonons nothing is absorbed between the two.", "The transition across r²SCAN+U's least direct gap, at the zone-boundary point k = (0, 0.5, 0.5), is forbidden or nearly so: its Kane energy 2|p|²/m is under 0.01 eV. No transition at that point up to 3.0 eV higher has a mean Kane energy of 1 eV. But absorption is strong just above that gap, so the transition across the least direct gap doesn't describe the edge.", "The polarisations' onsets lie close together: their spread, from where one reaches 1 per μm to where all do, is 0.04 eV.", "Up to 9 eV, the mean ε₂, smoothed by 0.1 eV, has 6 peaks, of which the lowest in energy and the most prominent are 2.9 at 1.7 eV, 1.3 at 5.1 eV, 2.4 at 6.9 eV and 2.7 at 7.7 eV.", "The mean index rises by 0.5280 from 656 to 486 nm, for an Abbe number of 1.3, which doesn't count, since the crystal absorbs at or near those wavelengths.", "Sunlight (AM1.5G) offers 29.3 mA/cm² above the band gap of 1.49 eV, of which a film 500 nm thick on a mirror, with no reflection at its front, absorbs 14.4. With only the radiative loss of a perfect absorber with that gap, a film's efficiency would be 15.6%. That is as uncertain as the absorption near the edge.", "The shift exceeds the gap that it corrects, so the strength of the absorption near the edge is uncertain. Where that absorption is strong, the index is uncertain too, even at long wavelengths. In a magnet one shift for all transitions is crude, and those within an ion's own shell, which colour many such crystals, are missing. If p, d or f levels of Sb form a band edge, spin–orbit coupling mixes them, which can brighten a weak or forbidden transition, though not one that parity forbids.", "The remaining notes are on the crystal's structure and ground state.", "The crystal's relaxation began in space group R3 with 36 atoms in the primitive cell, and didn't keep that symmetry.", "The magnetic order is undecided, since the lowest states are too close to rank with confidence."]}, "run_times": {"this_property": ["HSE06 single point with band energies (36 atoms, 3×3×3 k-mesh, bands at 7 k-points, spin-polarised): 5.1 min on 32 vCPUs (Intel Xeon).", "r²SCAN+U single point with independent-particle optics (36 atoms, 144 k-points, 36-point k-mesh for the optics, 257 bands, k·p interpolation between the k-points, spin-polarised): 9.7 min on 16 vCPUs (Intel Xeon).", "r²SCAN+U single point with independent-particle optics (36 atoms, 144 k-points, 1 k-point for the optics, 61 empty bands, spin-polarised): 17 min on 16 vCPUs (Intel Xeon).", "Together these used 9.7 vCPU-hours."]}}